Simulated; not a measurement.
{"formula": "Sn2SeS3", "space_group": "Cm", "property": "band gap", "method": {"name": "HSE06, without phonons or spin–orbit coupling, but for the values that name the coupling", "program": "dft", "known_error": "In our tests on 150 semiconductors to which it gave 1 to 4 eV, HSE06 missed the measured gap by 0.3 eV on average, and was up to about 1 eV too narrow in ionic ones."}, "notes": ["HSE06's band edges were sought on its k-mesh, at points where the ground state's bands lie at or near their edges, and where its own levels pointed to a narrower gap. So a place that symmetry doesn't fix is usually taken from those bands, and is only rough.", "The change that spin–orbit coupling makes to the gap is from HSE06 made self-consistent with it.", "Coordinates of k are in the reciprocal axes of the conventional cell."], "caution": "The crystal's structure or ground state is in some doubt; see the notes after the results.", "values": {"band_gap_eV": 1.83, "gap_type": "indirect", "valence_top_at": "zone-boundary point k = (1, 0, 0)", "conduction_bottom_at": "near k = (0.08, 0.47, −0.5)", "least_direct_gap_eV": 2.0, "least_direct_gap_at": "near k = (0.48, 0, −0.06)", "band_gap_with_spin_orbit_eV": 1.79, "least_direct_gap_with_spin_orbit_eV": 1.95}, "structure": {"cell": {"a": 13.688, "b": 3.704, "c": 6.407, "beta": 117.83}, "sites": [["Sn", "2a", 0, 0, 0], ["Sn", "2a", 0.5004, 0, 0.4974], ["Se", "2a", 0.1332, 0, 0.7982], ["S", "2a", 0.3799, 0, 0.711], ["S", "2a", 0.6196, 0, 0.2848], ["S", "2a", 0.8798, 0, 0.2128]], "relaxed_in": "r²SCAN+rVV10", "starting_structure": "a calculated one from the Open Quantum Materials Database"}, "ground_state": {"method": "r²SCAN+rVV10", "program": "dft", "energy_above_hull_meV_per_atom": 7, "band_gap_eV": 1.38, "band_gap_with_spin_orbit_eV": 1.36, "magnetic_order": "none"}, "notes_on_the_results": {"notes": ["The remaining notes are on the crystal's structure and ground state.", "The crystal's relaxation moved far from the starting structure."]}, "run_times": {"this_property": ["HSE06 single point with band energies, 2 runs (6 atoms): 9 s (36 k-points, bands at 2 k-points) and 34 s (135 k-points, bands at 10 k-points) on 16 vCPUs (AMD EPYC).", "HSE06+SOC single point with band energies (6 atoms, 36 k-points, bands at 2 k-points): 72 s on 16 vCPUs (AMD EPYC).", "Together these used 31 vCPU-minutes."]}}